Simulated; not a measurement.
{"material": "amorphous C₅₆H₂₁Si₁₈N₅ at 2.207 g/cm³", "family": "covalent amorphous films", "design": {"base": "C", "second": "N", "second_percent": 5, "third": "Si", "third_percent": 18, "fourth": "H", "fourth_percent": 21, "packing": 82}, "nominal_atomic_percent": {"C": 56.0, "H": 21.0, "N": 5.0, "Si": 18.0}, "method": "One cell of this glass, which learned potentials quenched from the melt and DFT then relaxed. One cell's values scatter about the glass's. Springs hindered gas molecules from forming while it was hot, and where there is Si they also hinder any O from bonding to C or H. The density is an input. So fast a quench leaves far more dangling bonds than a real film has, and the composition may really crystallise or unmix. VASP then calculated the cells in r²SCAN+rVV10 at one k-point, without spin. A cell counts as relaxed if no force is over 0.15 eV/Å. A learned potential proposes how the ions follow a strain or a field, and directions in which it slides are pinned. That can leave one cell's modulus a fifth too high. The moduli are Voigt's averages, an upper bound. Neighbours are counted within 0.4 Å of the sum of their covalent radii but not across four-membered rings, and their means are over the atoms other than hydrogen. The mean bond length averages each kind of bond's median, and leaves out bonds to hydrogen. The formation energy is from the elements' crystals and molecules, whose runs had their own cutoff and k-meshes, with no correction. The electrons' responses are plain r²SCAN's. The spectrum is of independent electrons on a finer mesh, with the empty bands raised by HSE06's shift. The index is at 633 nm, from ε∞ in a finite field, with that spectrum's dispersion. A defect's absorption can pull a cell's index below √ε∞.", "check_against_measurements": {"summary": "Against measurements on deposited films, at their measured densities, this method's mean error, and its root-mean-square error in a change, were: Young's modulus 15% high and 31% (9 cases, and 4 with no value); index 31% high and 76% (10 cases, and 7 with no value); dielectric constant κ 4% low and 23% (13 cases, and 1 with no value). Over amorphous materials of all sorts, they were 1% high and 2% for 50 bond lengths, and 1% high and 13% for 53 coordination numbers. The index did no better than predicting no change. No formation energy or thermal conductivity was compared.", "properties": {"Young's modulus": {"bar": "missed, with an error in a change of 31%, against a bar of 22% and 143% for predicting no change", "least_change_taken_as_resolved": "37%"}, "dielectric constant κ": {"bar": "missed, with an error in a change of 23%, against a bar of 15% and 40% for predicting no change", "least_change_taken_as_resolved": "27%"}, "mean bond length": {"bar": "missed, with an error in a change of 2.7% among films, against a bar of 2% and 22% for predicting no change", "least_change_taken_as_resolved": "4%"}, "mean coordination number": {"bar": "missed, with an error in a change of 13% (15% among films), against a bar of 10% and 69% for predicting no change", "least_change_taken_as_resolved": "17%"}}, "failed": {"refractive index": "an error in a change of 76%, against a bar of 3.5% and 18% for predicting no change"}}, "atoms_in_the_cell": {"C": 65, "H": 24, "N": 6, "Si": 21}, "density_g_per_cm3": 2.207, "youngs_modulus_gpa": 167.875, "mean_coordination": 3.5, "mean_bond_length_angstrom": 1.697, "formation_energy_ev_per_atom": 0.167, "pressure_gpa": -1.574, "bulk_modulus_gpa": 101.725, "shear_modulus_gpa": 68.523, "hse06_gap_between_levels_at_gamma_ev": 0.846, "failures": ["It gave no response to a field. Its ε∞ was very uneven or far too large, as a level in the gap can make it, and is left out."], "structure_from_the_learned_potential": {"cubic_cell_side_angstrom": 10.362, "positions_angstrom": {"C": [[0.155, 0.381, 8.226], [4.376, 0.454, 7.423], [9.055, 3.26, 9.583], [2.204, 5.636, 7.907], [9.287, 2.316, 8.641], [4.964, 6.047, 0.565], [4.593, 1.24, 6.182], [9.938, 6.395, 7.792], [9.204, 3.915, 1.567], [3.227, 2.208, 8.805], [5.656, 4.988, 5.253], [5.138, 5.538, 2.803], [9.473, 1.526, 4.618], [4.175, 6.737, 2.757], [4.245, 7.111, 1.198], [4.256, 4.483, 7.451], [2.692, 4.362, 7.735], [6.431, 6.081, 5.662], [2.15, 9.118, 0.337], [9.028, 4.634, 9.186], [8.726, 9.516, 5.457], [6.51, 8.24, 3.968], [4.484, 9.678, 2.268], [5.911, 3.849, 1.065], [1.201, 6.907, 9.64], [3.305, 6.634, 7.786], [4.588, 0.399, 5.027], [2.106, 3.082, 8.319], [5.802, 1.459, 1.599], [0.214, 9.289, 8.224], [6.052, 3.694, 9.985], [5.886, 2.889, 2.041], [9.019, 1.185, 2.315], [2.947, 8.112, 7.685], [9.301, 2.179, 3.272], [8.818, 10.237, 2.999], [1.901, 4.745, 1.354], [5.754, 3.317, 3.397], [10.284, 6.97, 6.402], [5.554, 4.683, 3.806], [5.97, 8.577, 7.114], [9.066, 2.88, 0.593], [7.212, 7.113, 4.875], [5.27, 1.018, 3.978], [8.9, 5.654, 10.186], [1.705, 6.149, 1.97], [9.174, 5.336, 1.156], [8.987, 1.471, 0.923], [5.582, 0.395, 2.686], [8.98, 0.463, 10.236], [9.368, 3.53, 2.911], [2.665, 6.312, 3.176], [5.447, 5.141, 1.455], [9.538, 0.992, 9.0], [5.524, 2.343, 4.363], [8.987, 0.15, 4.431], [2.417, 1.528, 1.623], [1.825, 3.124, 4.597], [9.384, 5.035, 7.91], [4.982, 3.962, 6.165], [3.844, 9.44, 4.981], [5.052, 2.597, 5.741], [3.166, 0.807, 8.304], [0.969, 6.245, 8.51], [4.511, 5.972, 7.67]], "H": [[1.358, 1.786, 1.647], [2.956, 4.472, 1.292], [1.339, 3.389, 9.048], [5.036, 5.969, 9.854], [2.741, 5.383, 3.739], [6.565, 4.56, 9.56], [1.474, 4.661, 0.356], [0.507, 6.199, 5.876], [4.954, 1.416, 0.908], [9.447, 2.599, 7.611], [9.02, 2.063, 5.46], [9.498, 4.286, 3.679], [2.803, 1.834, 0.646], [2.268, 7.062, 3.861], [2.94, 2.11, 2.379], [9.488, 4.346, 7.083], [2.91, 3.108, 4.692], [9.109, 9.854, 6.419], [6.647, 1.236, 0.952], [9.556, 8.958, 7.992], [1.418, 3.985, 1.957], [1.455, 3.941, 5.221], [7.06, 2.403, 8.635], [1.562, 3.327, 3.568]], "N": [[1.484, 9.478, 3.096], [10.018, 8.197, 1.2], [4.781, 9.256, 9.63], [9.879, 7.502, 3.559], [6.882, 8.906, 1.025], [6.216, 2.439, 9.195]], "Si": [[10.198, 6.641, 2.036], [1.115, 1.51, 5.213], [1.937, 9.732, 4.806], [0.484, 8.572, 10.073], [2.622, 10.076, 1.868], [1.51, 1.43, 7.501], [4.662, 8.375, 3.623], [3.128, 9.435, 9.179], [7.093, 9.468, 2.659], [9.064, 7.565, 5.051], [10.228, 8.984, 2.716], [2.431, 7.25, 0.615], [6.979, 8.867, 5.642], [5.148, 8.742, 0.832], [5.915, 9.886, 8.476], [8.417, 7.092, 8.995], [4.722, 3.191, 8.793], [7.829, 9.373, 9.989], [4.211, 9.045, 6.719], [6.215, 6.738, 7.415], [1.21, 8.423, 6.819]]}}, "structure_relaxed_by_dft": {"cubic_cell_side_angstrom": 10.362, "positions_angstrom": {"C": [[0.158, 0.359, 8.133], [4.42, 0.453, 7.417], [9.079, 3.23, 9.6], [2.206, 5.635, 7.917], [9.376, 2.301, 8.674], [4.957, 6.087, 0.581], [4.608, 1.237, 6.177], [9.941, 6.381, 7.807], [9.211, 3.881, 1.579], [3.204, 2.183, 8.84], [5.625, 4.987, 5.263], [5.104, 5.552, 2.812], [9.472, 1.519, 4.639], [4.141, 6.751, 2.762], [4.222, 7.141, 1.218], [4.266, 4.472, 7.463], [2.687, 4.358, 7.722], [6.411, 6.067, 5.676], [2.122, 9.162, 0.329], [9.023, 4.602, 9.185], [8.728, 9.507, 5.463], [6.508, 8.237, 3.951], [4.485, 9.698, 2.267], [5.921, 3.887, 1.071], [1.189, 6.955, 9.64], [3.309, 6.622, 7.792], [4.592, 0.4, 5.002], [2.1, 3.075, 8.272], [5.782, 1.48, 1.585], [0.212, 9.269, 8.178], [6.055, 3.747, 9.986], [5.875, 2.915, 2.035], [9.038, 1.167, 2.326], [2.948, 8.099, 7.667], [9.294, 2.17, 3.289], [8.819, 10.226, 3.027], [1.949, 4.762, 1.318], [5.718, 3.329, 3.397], [10.275, 6.938, 6.41], [5.51, 4.694, 3.816], [5.979, 8.567, 7.105], [9.085, 2.84, 0.614], [7.209, 7.087, 4.874], [5.28, 1.016, 3.971], [8.878, 5.635, 10.194], [1.699, 6.15, 1.963], [9.163, 5.304, 1.157], [9.039, 1.431, 0.935], [5.581, 0.41, 2.669], [9.08, 0.39, 10.23], [9.369, 3.519, 2.93], [2.641, 6.333, 3.182], [5.441, 5.173, 1.468], [9.632, 0.963, 8.993], [5.524, 2.352, 4.369], [8.978, 0.139, 4.452], [2.414, 1.562, 1.704], [1.81, 3.143, 4.545], [9.396, 5.006, 7.92], [4.972, 3.958, 6.189], [3.828, 9.443, 4.974], [5.05, 2.598, 5.741], [3.163, 0.798, 8.274], [0.97, 6.249, 8.528], [4.53, 5.962, 7.703]], "H": [[1.353, 1.817, 1.793], [3.012, 4.503, 1.308], [1.305, 3.378, 8.972], [5.055, 6.04, 9.868], [2.719, 5.411, 3.768], [6.53, 4.626, 9.539], [1.579, 4.705, 0.291], [0.475, 6.153, 5.866], [4.923, 1.435, 0.901], [9.522, 2.587, 7.639], [9.013, 2.03, 5.493], [9.504, 4.288, 3.69], [2.75, 1.897, 0.713], [2.227, 7.092, 3.854], [2.979, 2.117, 2.457], [9.55, 4.318, 7.092], [2.903, 3.113, 4.57], [9.105, 9.839, 6.433], [6.627, 1.254, 0.932], [9.558, 8.907, 7.955], [1.435, 3.977, 1.866], [1.492, 3.932, 5.237], [7.099, 2.446, 8.663], [1.483, 3.398, 3.543]], "N": [[1.481, 9.45, 3.089], [9.995, 8.173, 1.225], [4.764, 9.257, 9.61], [9.877, 7.475, 3.577], [6.878, 8.914, 1.01], [6.24, 2.495, 9.203]], "Si": [[10.181, 6.618, 2.044], [1.116, 1.525, 5.174], [1.937, 9.723, 4.79], [0.403, 8.653, 10.09], [2.621, 10.097, 1.866], [1.508, 1.425, 7.424], [4.659, 8.386, 3.619], [3.1, 9.441, 9.156], [7.084, 9.461, 2.654], [9.052, 7.517, 5.062], [10.223, 8.95, 2.726], [2.406, 7.297, 0.612], [6.971, 8.833, 5.619], [5.136, 8.763, 0.824], [5.911, 9.905, 8.468], [8.429, 7.088, 9.004], [4.708, 3.161, 8.831], [7.832, 9.372, 9.964], [4.23, 9.021, 6.706], [6.239, 6.725, 7.447], [1.204, 8.381, 6.818]]}}, "run_times": ["melt and quenches on learned NEPs in LAMMPS, and an anneal on PET-MAD-S 1.6, 6 runs (114 to 116 atoms): 2,973 to 5,515 s each on 4 vCPUs (AMD EPYC, Intel Xeon).", "r²SCAN+rVV10 relaxation in VASP, 6 runs (114 to 116 atoms): 362 to 1,142 s each on 16 vCPUs (AMD EPYC, Intel Xeon).", "r²SCAN response to a field in VASP, 2 runs (116 atoms): 1,622 to 1,940 s each on 16 vCPUs (AMD EPYC, Intel Xeon).", "r²SCAN+rVV10 force constants in VASP, 2 runs (116 atoms): 712 to 819 s each on 16 vCPUs (AMD EPYC, Intel Xeon).", "r²SCAN+rVV10 elastic constants in VASP, 6 runs (114 to 116 atoms): 578 to 1,196 s each on 16 vCPUs (AMD EPYC, Intel Xeon).", "HSE06 levels in VASP, 4 runs (116 atoms): 74 to 97 s each on 16 vCPUs (AMD EPYC, Intel Xeon).", "r²SCAN optical spectrum in VASP, 4 runs (116 atoms): 315 to 481 s each on 16 vCPUs (AMD EPYC, Intel Xeon).", "r²SCAN response to a field in VASP, with no result, 2 runs: 4,586 to 7,652 s each on 16 vCPUs (AMD EPYC)."]}